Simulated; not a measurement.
{"formula": "AgAlSiSe4", "space_group": "I-4", "property": "point defect", "of": {"defect": "Si on Al's site"}, "method": {"name": "DD-RSH-CAM supercell at one k-point, with the atoms held where r²SCAN+rVV10 left them after a search in PBEsol, and corrected for its size", "program": "VASP 6.6.1, with our DFT code for the band gap and the permittivities, and pydefect 0.10.1 for the correction"}, "notes": ["Charges from +1 to −3 were calculated, in a supercell of 56 atoms whose images lie 11.5 Å apart. There, at one mean-value k-point, away from Γ, VASP relaxed 14 defect structures with PBEsol, and then, with r²SCAN+rVV10, the best at each charge that the defect held. A relaxation stops, often at its first step in the second functional, once it is predicted to gain under 4 meV more in the first or 8 meV in the second, and that gain is counted. One that runs out of steps may have up to 50 meV left. The size correction (after Kumagai and Oba) uses a static permittivity of 8.5 to 8.7 by axis.", "Only the nearest neighbours are listed, so longer bonds may be left out.", "The remaining notes are on the crystal's structure and ground state.", "r²SCAN+rVV10 puts Cu's and Ag's filled d levels too high, so such a compound's gap is typically 0.6 to 1.1 eV too narrow, and can close."], "values": {"host_band_gap_eV": 3.45, "stable_charges": [1, -1], "transition_levels": [{"charges": "+1/-1", "above_valence_band_eV": 2.47, "below_conduction_band_eV": 0.99}]}, "structure": {"cell": {"a": 5.766, "c": 10.184}, "sites": [["Ag", "2a", 0, 0, 0], ["Al", "2c", 0, 0.5, 0.25], ["Si", "2b", 0, 0, 0.5], ["Se", "8g", 0.2166, 0.2304, 0.6354]], "relaxed_in": "r²SCAN+rVV10", "starting_structure": "a guess, made by putting other elements into a structure that a learned potential had relaxed, and scaling its cell"}, "ground_state": {"method": "r²SCAN+rVV10", "program": "our DFT code", "energy_above_hull_meV_per_atom": 0, "magnetic_order": "none"}, "notes_on_the_results": {"notes": ["VASP then ran DD-RSH-CAM on five of the defect's structures and on the perfect cell, with the atoms held. Those are the states that were stable in r²SCAN or might become so, and the hybrid hasn't tested any other charge. The valence-band top is the perfect cell's highest level, moved by r²SCAN's step from its k-point to the true top, and the gap of 3.5 eV is DD-RSH-CAM's by our DFT code. DD-RSH-CAM's share of exact exchange falls from 100% at short range to 16% at long range, which is the inverse of the crystal's electronic permittivity, and is half way between at 0.4 Å.", "As the Fermi level rises through the gap, the defect's charge goes from +1 to −1. (+1/−1) lies 2.47 eV above the valence-band top and 0.99 eV below the conduction-band bottom. It takes more than one electron at once (negative U), and there the charge 0 lies 0.11 eV higher.", "Counting from the valence-band top, the study from r²SCAN+rVV10's energies, in HSE06's gap of 2.9 eV, has (+1/−1) at 2.08 eV. That puts (+1/−1) 0.86 eV below HSE06's conduction-band bottom.", "At a charge of +1, it has 4 Se at 2.31 Å, where Al had 4 Se at 2.41 Å. At a charge of −1, it has 4 Se at 2.52 to 2.69 Å, where Al had 4 Se at 2.41 Å, and lies 0.5 Å off the site."], "on_the_method": {"known_error": "This sort of defect wasn't checked systematically, but donors' levels deeper than 0.1 eV were 0.4 eV from measured ones on average, and anion vacancies' 0.2 eV."}}, "run_times": {"this_property": ["Our DFT code, r²SCAN DFPT permittivity and Born charges with their ground state (7 atoms, 5×5×5 k-mesh, further k-points of its own for the field's response): 17 s on 16 vCPUs (AMD EPYC).", "Our DFT code, RPA@r²SCAN dielectric matrix at one q-point with its ground state (7 atoms, 4 k-points, 706 empty bands, 150 eV screening cutoff): 18 s on 16 vCPUs (Intel Xeon).", "Our DFT code, DD-RSH-CAM single point (7 atoms, 4×4×4 k-mesh): 44 s on 16 vCPUs (Intel Xeon).", "Our DFT code, DD-RSH-CAM's screened stand-in single point with band energies (7 atoms, 4×4×4 k-mesh, bands at 4 k-points): 61 s on 16 vCPUs (Intel Xeon).", "Our DFT code, r²SCAN single point, 2 runs (7 atoms): 13 s (245 k-points) and 14 s (4×4×4 k-mesh) on 4 vCPUs (AMD EPYC).", "Our DFT code, r²SCAN single point with band energies, 2 runs (7 atoms, 4×4×4 k-mesh): 12 s (bands at 19 k-points) and 20 s (bands at 63 k-points) on 4 vCPUs (AMD EPYC).", "Our DFT code, HSE06 single point with band energies (7 atoms, 4×4×4 k-mesh, bands at 4 k-points): 25 s on 16 vCPUs (AMD EPYC).", "Our DFT code, r²SCAN single point with band energies (7 atoms, 5×5×5 k-mesh, bands at 4 k-points): 6 s on 4 vCPUs (AMD EPYC).", "Our DFT code, r²SCAN DFPT Γ-point phonons, permittivity and Born charges with their ground state (7 atoms, 5×5×5 k-mesh, further k-points of its own for the field's response): 29 s on 16 vCPUs (Intel Xeon).", "pydefect, finite-size charge corrections, 19 runs: 2 to 3 s each on 4 vCPUs, summing to 40 s.", "Its runs, timed or not, include those on the perfect crystal, and the semilocal search for the defect's structures."]}}